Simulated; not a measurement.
{"formula": "Rb3AuSi4", "space_group": "Pmmn", "property": "orbital make-up of the electronic states", "method": {"name": "r²SCAN, with Löwdin's projections of the states", "program": "our DFT code", "known_error": "In our tests on 61 crystals, our DFT code and VASP agreed within 0.05 eV on a centre and 1 point on a share nine times in ten, but another choice of orbitals often changes a share by 10 to 60% of itself, and typically moves a centre by 0.1 eV, or by 0.3 for an early metal's d and 0.7 for a metal's p."}, "notes": ["Our DFT code projects the states on free atoms' orbitals, made orthogonal by Löwdin's method, and our own script averages over energy, so counts and shares are approximate.", "A shell's centre is the mean energy of the middle 80% of its filled states, over all its element's atoms, and its marks are the means around their 10% and 90% points. Its count includes its share of the bonds, so a formally empty shell has one too.", "Energies are from the valence-band top, and states are counted down to −12 eV, or −17 for Rb 4p and Si 3p. A shell may have gaps between its marks, so its centre is a mean and needn't be a level. Weight in a distant band can pull a mark far out, and the centre too.", "The shares of the highest filled and the lowest empty state are means over any states that are degenerate with them. Those within 0.3 eV can differ, since a flatter band nearby can outweigh that state.", "These states are calculated without spin–orbit coupling, which would split Au 5d and Rb 4p.", "The remaining notes are on the crystal's structure and ground state.", "In an intermetallic compound, boride, carbide or silicide of a transition metal, the gap in r²SCAN can be too wide as well as too narrow."], "caution": "Some of these results are doubtful; see the notes after them.", "structure": {"origin_choice": 2, "cell": {"a": 6.947, "b": 12.429, "c": 5.93}, "sites": [["Rb", "2a", 0.25, 0.25, 0.0691], ["Rb", "4e", 0.25, 0.0189, 0.6602], ["Au", "2b", 0.25, 0.75, 0.8066], ["Si", "4e", 0.25, 0.6468, 0.1723], ["Si", "4f", 0.5671, 0.25, 0.5623]], "relaxed_in": "r²SCAN", "starting_structure": "a calculated one, made by putting other elements into a structure from the Materials Project or the Crystallography Open Database and relaxing it with the learned potential PET-OMat"}, "values": {"filled_shells": {"Rb 4p": {"electrons_per_atom": 6.0, "centre_eV": -12.18, "lower_mark_eV": -12.5, "upper_mark_eV": -12.0}, "Au 5d": {"electrons_per_atom": 9.6, "centre_eV": -4.54, "lower_mark_eV": -6.2, "upper_mark_eV": -3.4}, "Si 3p": {"electrons_per_atom": 3.0, "centre_eV": -2.37, "lower_mark_eV": -7.8, "upper_mark_eV": -0.6}}, "shares_within_0.3_eV_of_the_valence_band_top_percent": {"Si 3p": 74, "Au 5d": 12, "the rest": 14}, "shares_within_0.3_eV_of_the_conduction_band_bottom_percent": {"Si 3p": 59, "Au 5d": 1, "the rest": 41}, "shares_of_the_highest_filled_state_percent": {"Si 3p": 72, "Au 5d": 14, "the rest": 14}, "shares_of_the_lowest_empty_state_percent": {"Si 3p": 60, "Au 5d": 2, "the rest": 38}}, "ground_state": {"method": "r²SCAN", "program": "our DFT code", "energy_above_hull_meV_per_atom": 0, "magnetic_order": "none"}, "notes_on_the_results": {"notes": ["The highest energy at which Rb 4p holds most of the states is −11.96 eV, and the next band begins 0.40 eV above that.", "The rest of the states lies in shells that aren't named, such as most elements' outer s, or in no orbital, as between the atoms. At the conduction-band bottom it is so large that the named shells are a poor description. Most metals' empty p shells aren't projected on, so their neighbours' counts and shares take in part of that weight."]}, "run_times": {"this_property": ["Our DFT code, r²SCAN single point with density of states (16 atoms, 60 k-points, 400-point k-mesh for the density of states): 28 s on 16 vCPUs (AMD EPYC)."]}}